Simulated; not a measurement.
{"formula": "C10H10Cl2O3", "space_group": "P2_1", "property": "spin–orbit splittings at the band edges", "method": {"name": "r²SCAN with spin–orbit coupling", "program": "dft", "known_error": "In our tests on 11 semiconductors with no atom heavier than tellurium, r²SCAN's split-off energies were typically 5% under the measured ones (in Carrier and Wei, arXiv:cond-mat/0403409), while its gaps are usually too narrow, and its spin splittings have had only one test against measurement (Sakano et al., arXiv:1205.3005)."}, "notes": ["The bands, and so the gap, were made self-consistent with spin–orbit coupling, with no atom moved.", "Coordinates of k are in the reciprocal axes of the conventional cell.", "The remaining notes are on the crystal's structure and ground state.", "In a crystal of molecules, the gap in r²SCAN+rVV10 was typically 35 to 45% narrower than by G₀W₀ in our tests."], "values": {"r²SCAN_gap_without_the_coupling_eV": 4.13, "r²SCAN_gap_with_the_coupling_eV": 4.13, "valence_top_at": "zone-boundary point k = (0.5, 0, 0)", "conduction_bottom_at": "zone-boundary point k = (0, 0, 0.5)", "valence_spin_splitting_meV": 0, "valence_spin_splitting_coefficient_α_eV_Å": "under 0.05", "conduction_spin_splitting_meV": 0, "conduction_spin_splitting_coefficient_α_eV_Å": "under 0.05"}, "structure": {"cell": {"a": 7.701, "b": 8.702, "c": 7.964, "beta": 110.52}, "sites": [["C", "2a", 0.0012, 0, 0.2892], ["C", "2a", 0.0862, 0.5861, 0.5967], ["C", "2a", 0.2007, 0.048, 0.3236], ["C", "2a", 0.2445, 0.0656, 0.1536], ["C", "2a", 0.2472, 0.9426, 0.0412], ["C", "2a", 0.2853, 0.5444, 0.6267], ["C", "2a", 0.2855, 0.2097, 0.0985], ["C", "2a", 0.2902, 0.9599, 0.8868], ["C", "2a", 0.3365, 0.1041, 0.8419], ["C", "2a", 0.334, 0.2297, 0.9478], ["H", "2a", 0.0053, 0.3771, 0.6858], ["H", "2a", 0.086, 0.5183, 0.851], ["H", "2a", 0.221, 0.1602, 0.3886], ["H", "2a", 0.2938, 0.4197, 0.6111], ["H", "2a", 0.2885, 0.8614, 0.8032], ["H", "2a", 0.3168, 0.7226, 0.4849], ["H", "2a", 0.3727, 0.118, 0.7233], ["H", "2a", 0.3696, 0.3433, 0.9156], ["H", "2a", 0.3662, 0.571, 0.7683], ["H", "2a", 0.4431, 0.9906, 0.4901], ["O", "2a", 0.0088, 0.6868, 0.4917], ["O", "2a", 0.3219, 0.9412, 0.4467], ["O", "2a", 0.3593, 0.6162, 0.5091], ["Cl", "2a", 0.1965, 0.7583, 0.0939], ["Cl", "2a", 0.2749, 0.3751, 0.2177]], "relaxed_in": "r²SCAN+rVV10", "starting_structure": "a measured one from the Crystallography Open Database"}, "ground_state": {"method": "r²SCAN+rVV10", "program": "dft", "energy_above_hull_meV_per_atom": 249, "magnetic_order": "none"}, "notes_on_the_results": {"notes": ["Without the coupling, neither edge is a threefold level that lies clear of the other bands, so no split-off energy is given.", "Spins at the valence edge: the band's two branches lie within 1 meV of each other. Near the zone-boundary point k = (0.5, 0, 0) they have no splitting that is linear in k, or one with a coefficient under 0.05 eV Å. The fit gives about 0.005, which is too small to be resolved here.", "Spins at the conduction edge: the band's two branches lie within 1 meV of each other. Near the zone-boundary point k = (0, 0, 0.5) they have no splitting that is linear in k, or one with a coefficient under 0.05 eV Å.", "The remaining notes are on the crystal's structure and ground state.", "Its volume ends 5% smaller than in the measured structure from which it began. The calculation leaves out thermal and zero-point expansion."]}, "run_times": {"this_property": ["r²SCAN single point, 2 runs (50 atoms): 15 s (3×3×3 k-mesh) and 20 s (72 k-points) on 16 vCPUs.", "r²SCAN single point with band energies, 3 runs (50 atoms, 3×3×3 k-mesh): from 23 s (bands at 27 k-points) to 31 s (bands at 72 k-points) on 16 vCPUs, summing to 80 s.", "r²SCAN+SOC single point with band energies (50 atoms, 3×3×3 k-mesh, with a search for the band edges over many further k-points): 91 s on 16 vCPUs (AMD EPYC).", "Together these used 55 vCPU-minutes."]}}